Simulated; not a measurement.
{"formula": "Sc6RuGe2", "space_group": "P-62m", "property": "magnetic ground state among collinear orders", "method": {"name": "r²SCAN", "program": "dft", "known_error": "On metals with no moment on V to Ni or in an f shell in our tests, it told rightly whether a magnet has a net moment or is an antiferromagnet in 4 of 7, gave moments to 7 of 18 that have no magnetic order, and made weak magnets' moments several times too large. Its competing phases and elements may have used any of our builds. Put on one zero, their energies agreed within 0.13 meV per atom in nine of ten, but about one magnetic run in fifty ended in another state."}, "notes": ["The moments are spins alone, and a site's is that within a sphere whose radius is about 0.4 of its atom's shortest bond.", "A label such as Sc1 counts that element's sites, in the structure's order.", "The polarisation is averaged over about 0.1 eV."], "caution": "Some of these results are doubtful; see the notes after them.", "structure": {"cell": {"a": 7.274, "c": 4.014}, "sites": [["Sc", "3f", 0.4108, 0, 0], ["Sc", "3g", 0.753, 0, 0.5], ["Ru", "1a", 0, 0, 0], ["Ge", "2d", "1/3", "2/3", 0.5]], "relaxed_in": "r²SCAN", "starting_structure": "a calculated one from the Alexandria database"}, "values": {"magnetic_order": "ferromagnetic", "kind_of_order_is_decided_in_this_method": false, "net_moment_μB_per_formula_unit": 0.8, "magnetisation_T": 0.05, "site_moments_μB": {"Sc1": 0.11, "Sc2": 0.07, "Ru": -0.09}, "spin_polarisation_at_fermi_level_percent": 59, "list_of_orders": [{"order": "parallel spins", "energy_meV_per_magnetic_atom": 0}, {"order": "no moments", "energy_meV_per_magnetic_atom": 3.0}]}, "ground_state": {"method": "r²SCAN", "program": "dft", "energy_above_hull_meV_per_atom": 38}, "notes_on_the_results": {"notes": ["By their coarse meshes of k-points, the list's energies can be several meV off.", "The magnetic order is undecided, since the lowest states are too close to rank with confidence. One of them has no moments, and the values are for another. DFT often gives a metal weak moments that the real one lacks, so this one's may not be real.", "No state is clearly lower than this one, of those found from seven collinear starts. The list's distances and energies, per Sc or Ru atom, are from rougher runs with fewer k-points, on the structure relaxed from parallel spins. With the two compared states relaxed and with the full k-points, the best other state lies 2.9 meV per Sc or Ru atom higher. One rougher run, whose opposed spins are slight within the atomic spheres, ended 2.4 meV per Sc or Ru atom above parallel spins, and isn't counted among the other states."]}}